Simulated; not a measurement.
{"formula": "Cs2Li2CeSe4", "space_group": "C2/m", "property": "refractive index and optical absorption", "method": {"name": "r²SCAN+rVV10 by independent particles, moved to HSE06's gap, without excitons, local fields, phonons or spin–orbit coupling", "program": "dft", "known_error": "In our tests on 54 crystals with direct gaps over 1.2 eV, it missed the refractive index measured below the gap by 3% on average, while Abbe numbers were about a quarter too high, and absorption near the edge was often only half the measured."}, "notes": ["The onsets share the error of HSE06's gap. In our three tests on gaps that end in an empty f level, HSE06 without spin–orbit coupling lay 0 to 1.1 eV above the measured optical gap.", "Coordinates of k are in the reciprocal axes of the conventional cell.", "The remaining notes are on the crystal's structure and ground state.", "r²SCAN leaves the 4f electron of trivalent Ce at the Fermi level, which can make an insulator a metal. A partly filled 4f shell has several states in r²SCAN, and a calculation can end in one that is up to 0.1 eV per atom above the lowest."], "caution": "Some of these results are doubtful; see the notes after them.", "values": {"refractive_index_at_long_wavelengths": 2.26, "electronic_permittivity": 5.1, "refractive_index_at_589_nm": 2.6, "refractive_index_at_589_nm_by_polarisation": {"at 7° from c": 2.34, "nearly perpendicular to the bc plane": 2.69, "along b": 2.75}, "birefringence_at_long_wavelengths": 0.155, "birefringence_at_589_nm": 0.418, "abbe_number": null, "onset_of_direct_absorption_at_1_per_μm_eV": 2.15, "onset_above_band_gap_eV": 0.46, "onset_of_direct_absorption_at_10_per_μm_eV": 2.59, "direct_absorption_at_589_nm_per_μm": 0.26, "efficiency_of_an_ideal_solar_cell_0.5_μm_thick_by_direct_absorption_percent": 14.8}, "structure": {"cell": {"a": 15.66, "b": 4.34, "c": 8.169, "beta": 108.72}, "sites": [["Cs", "4i", 0.1392, 0, 0.5629], ["Li", "4i", 0.3196, 0, 0.0138], ["Ce", "2a", 0, 0, 0], ["Se", "4i", 0.1908, 0, 0.1524], ["Se", "4i", 0.4829, 0, 0.2217]], "relaxed_in": "r²SCAN+rVV10", "starting_structure": "a calculated one from the Alexandria database"}, "ground_state": {"method": "r²SCAN+rVV10", "program": "dft", "energy_above_hull_meV_per_atom": 0, "magnetic_order": "none"}, "notes_on_the_results": {"notes": ["Every transition is moved up by 1.05 eV, which makes the least direct gap 1.99 eV, as in HSE06. The band gap in HSE06 is 1.69 eV, and without phonons nothing is absorbed between the two.", "The transition across r²SCAN+rVV10's least direct gap, at the zone-boundary point k = (1, 0, −0.5), is forbidden or nearly so: its Kane energy 2|p|²/m is under 0.01 eV. The first transition at that point whose mean Kane energy is 1 eV or more lies 2.71 eV higher.", "Some polarisation reaches 1 per μm at 2.12 eV, and at 2.43 eV all of them do, a spread of 0.31 eV. The first polarisation lies along b and the last nearly perpendicular to the ab plane, 90° apart.", "Up to 9 eV, the mean ε₂, smoothed by 0.1 eV, has peaks of 4.3 at 2.9 eV, 3.2 at 4.4 eV, 4.2 at 5.6 eV and 6.7 at 7.3 eV.", "Light of 589 nm lies above the direct gap, so the index there is the real part of a complex one, which we haven't tested and which can change fast with the wavelength. The mean index rises by 0.3421 from 656 to 486 nm, for an Abbe number of 4.7, which doesn't count, since the crystal absorbs at or near those wavelengths.", "Sunlight (AM1.5G) offers 22.8 mA/cm² above the band gap of 1.69 eV, of which a film 500 nm thick on a mirror, with no reflection at its front, absorbs 11.7 by direct transitions. With only the radiative loss of a perfect absorber with that gap, a film's efficiency would be 14.8%. With so indirect a gap a real film also absorbs with a phonon's help, as silicon does, and could be far more efficient. That is as uncertain as the absorption near the edge.", "The shift exceeds the gap that it corrects, so the strength of the absorption near the edge is uncertain. r²SCAN+rVV10 misplaces the f levels of Ce, so the transitions from or to them are unreliable.", "Spin–orbit coupling, which is left out, narrows the least direct gap by 0.18 eV, and may move the onsets by as much. The absorption at 589 nm could then be much stronger.", "The remaining notes are on the crystal's structure and ground state.", "At its size, the gap in r²SCAN+rVV10 is typically 20 to 40% too narrow, by our tests, and can be under half the real one.", "Its Ce comes out tetravalent, with no moment, which is doubtful in a compound without N, O, F or Cl: in our tests Ce was trivalent in all 30 such compounds that had a gap and a measured structure, though most of their formulas ask for that. So the real crystal, if it exists, may have moments on Ce, and then a narrower gap or none, whatever the method's usual error."]}, "run_times": {"this_property": ["HSE06 single point with band energies (9 atoms, 72 k-points, bands at 4 k-points): 2.4 min on 16 vCPUs (AMD EPYC).", "r²SCAN+rVV10 single point with independent-particle optics (9 atoms, 135 k-points, 109 bands, k·p interpolation between the k-points): 86 s on 4 vCPUs (Intel Xeon).", "r²SCAN+rVV10 single point with independent-particle optics (9 atoms, 135 k-points, 1 k-point for the optics, 27 empty bands): 80 s on 4 vCPUs (Intel Xeon).", "Together these used 49 vCPU-minutes."]}}